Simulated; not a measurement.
{"formula": "Ta3VMn4", "space_group": "P4/mmm", "property": "relaxed structure and formation energy", "method": {"name": "r²SCAN", "program": "dft", "known_error": "On magnetic metals in our tests, it missed measured formation enthalpies by 0.08 eV per atom and volumes by 2% on average. Its competing phases and elements may have used any of our builds. Put on one zero, their energies agreed within 0.13 meV per atom in nine of ten, but about one magnetic run in fifty ended in another state."}, "notes": ["A learned potential took the relaxation's first steps, and DFT finished it. No distortion of lower symmetry was looked for, except any that an order of spins or orbitals brings, so the crystal may be unstable against one.", "The values with spin–orbit coupling rest on a further run, with no atom moved and the spins started along c. All the others leave it out.", "The hull is built from a list of measured and predicted phases of these elements, in the same method. Most of those were relaxed by a learned potential and then loosely by DFT, which in a few left the potential's cell as it was.", "In our tests the cohesive energies of 22 transition metals missed by 0.4 eV per atom on average, and a compound carries its elements' errors in proportion.", "The states at the Fermi level are averaged over about 0.1 eV.", "A label such as Ta1 counts that element's sites, in the structure's order.", "The formation energy is relative to bcc Ta, bcc V and antiferromagnetic δ-Mn (lower in r²SCAN than its usual form).", "Our list of phases has no other structure of this formula, so none was compared.", "r²SCAN can give a metal moments that are too large, or that the real one lacks, and can choose the wrong order."], "values": {"formation_energy_eV_per_atom": -0.101, "energy_above_hull_meV_per_atom": 53, "cohesive_energy_eV_per_atom": 5.28, "band_gap_eV": 0.0, "states_at_fermi_level_per_eV_per_atom": 0.39, "unenhanced_sommerfeld_coefficient_mJ_per_K2_per_mol_of_atoms": 0.92, "density_g_per_cm3": 11.98, "volume_Å3_per_atom": 14.1, "magnetic_order": "ferrimagnetic", "kind_of_order_is_decided_in_this_method": true, "net_moment_μB_per_formula_unit": 1.57, "formation_energy_with_spin_orbit_eV_per_atom": -0.111, "band_gap_with_spin_orbit_eV": 0.0, "states_at_fermi_level_with_spin_orbit_per_eV_per_atom": 0.41, "dimensions_of_bonding": 3, "is_polar": false, "nearest_neighbours_Å": {"V–Mn": 2.59, "Ta–Mn": 2.62}, "neighbours": {"Ta1": "8 Mn at 2.64 Å and 6 Ta (2 at 3.03 and 4 at 3.04 Å)", "Ta2": "8 Mn (4 at 2.62 and 4 at 2.69 Å), 5 Ta (1 at 3.03 and 4 at 3.04 Å) and 1 V at 3.06 Å", "V": "8 Mn at 2.59 Å, 4 V at 3.04 Å and 2 Ta at 3.06 Å", "Mn1": "8 Ta (4 at 2.62 and 4 at 2.64 Å) and 6 Mn (4 at 3.04, 1 at 3.06 and 1 at 3.12 Å)", "Mn2": "4 V at 2.59 Å, 4 Ta at 2.69 Å and 6 Mn (1 at 2.87, 4 at 3.04 and 1 at 3.12 Å)"}, "lowest_mixture_of_other_formulas": [{"formula": "TaMn", "space_group": "Pm-3m", "share_of_atoms": 0.75, "formation_energy_eV_per_atom": -0.131, "structure_is_by_analogy": true}, {"formula": "VMn", "space_group": "Pm-3m", "share_of_atoms": 0.25, "formation_energy_eV_per_atom": -0.224, "structure_is_from": "the Materials Project"}], "energy_above_that_mixture_meV_per_atom": 53}, "structure": {"cell": {"a": 3.043, "c": 12.176}, "sites": [["Ta", "1a", 0, 0, 0], ["Ta", "2g", 0, 0, 0.249], ["V", "1b", 0, 0, 0.5], ["Mn", "2h", 0.5, 0.5, 0.1257], ["Mn", "2h", 0.5, 0.5, 0.3821]], "relaxed_in": "r²SCAN", "before_relaxation": {"source": "a calculated one from the Alexandria database", "space_group": "P4/mmm", "cell": {"a": 3.021, "c": 12.069}, "sites": [["Ta", "1a", 0, 0, 0], ["Ta", "2g", 0, 0, 0.2556], ["V", "1b", 0, 0, 0.5], ["Mn", "2h", 0.5, 0.5, 0.1277], ["Mn", "2h", 0.5, 0.5, 0.3836]]}}, "run_times": {"relaxation_and_ground_state": ["The learned potential PET-OMat, first guess at the structure, which DFT may not use (8 atoms): 9 s on 4 vCPUs (AMD EPYC).", "r²SCAN single point, 21 runs: from 7 s (8 atoms, 288 k-points, light settings) to 39 s (16 atoms, 144 k-points, spin-polarised, light settings) on 4 vCPUs, summing to 7.7 min.", "r²SCAN single point (16 atoms, 144 k-points, spin-polarised, light settings): 13 s on 16 vCPUs (AMD EPYC).", "r²SCAN relaxation (8 atoms, 324 k-points, 5 steps): 14 s on 4 vCPUs (AMD EPYC).", "r²SCAN relaxation, 3 runs (8 atoms, spin-polarised): from 8 s (324 k-points, 4 steps) to 19 s (768 k-points, 6 steps) on 16 vCPUs (AMD EPYC), summing to 40 s.", "r²SCAN single point, 7 runs (spin-polarised): from 41 s to 3.4 min (both of those: 8 atoms, 256 k-points, light settings) on 4 vCPUs, summing to 14 min.", "r²SCAN single point with band energies (8 atoms, 768 k-points, bands at 196 k-points, spin-polarised): 12 s on 16 vCPUs (AMD EPYC).", "r²SCAN single point with density of states (8 atoms, 200 k-points, 1,600-point k-mesh for the density of states, spin-polarised): 11 s on 16 vCPUs (AMD EPYC).", "r²SCAN+SOC single point with density of states (8 atoms, 200 k-points, 1,600-point k-mesh for the density of states): 25 s on 16 vCPUs (AMD EPYC).", "Together these used 1.9 vCPU-hours."]}}